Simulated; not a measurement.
{"formula": "Nb3VSn2C2", "space_group": "P3m1", "property": "Mössbauer parameters", "of": {"nucleus": "119Sn"}, "method": {"name": "r²SCAN", "program": "dft", "known_error": "In our tests its isomer shifts missed 27 measured ones by 0.12 mm/s on average, and its splittings were typically a quarter off, and too large for tin(II)."}, "notes": ["The parameters are for atoms at rest. Velocities are for the γ ray of 23.87 keV. The splitting has the sign of eQVzz, for the excited level's tabulated quadrupole moment Q of −132 mb (Stone, IAEA, INDC(NDS)-0833, 2021). A site's number counts its element's sites in the structure's order.", "The isomer shift is against CaSnO₃ or SnO₂, from the density at the nucleus by a straight line that is fitted to the measured shifts of 27 sites. How well it ranks similar crystals hasn't been tested.", "Spin–orbit coupling is left out, which can move the gradients at and beside Sn. In our tests it moved some heavy elements' by next to nothing, and Bi's in Bi₂Se₃ by over half.", "The remaining notes are on the crystal's structure and ground state.", "r²SCAN puts grey tin, the reference for Sn, about 0.1 eV per atom too far below white tin, the metal (against the real difference in Mehl et al., arXiv:2010.07168). So a metal's formation energy can be about 0.1 eV too high for each Sn atom, as our fit to measured intermetallics also finds, with a wide scatter. That changes its energy above the hull only where elemental Sn is a competing phase."], "structure": {"cell": {"a": 3.234, "c": 13.538}, "sites": [["Nb", "1a", 0, 0, 0], ["Nb", "1a", 0, 0, 0.344], ["Nb", "1b", "1/3", "2/3", 0.514], ["V", "1b", "1/3", "2/3", 0.8476], ["Sn", "1a", 0, 0, 0.6866], ["Sn", "1b", "1/3", "2/3", 0.1725], ["C", "1c", "2/3", "1/3", 0.4291], ["C", "1c", "2/3", "1/3", 0.9149]], "relaxed_in": "r²SCAN", "starting_structure": "a calculated one from the Open Quantum Materials Database"}, "values": {"sites": {"Sn1": {"isomer_shift_mm_per_s": 2.01, "quadrupole_splitting_mm_per_s": 2.19, "Vzz_1e21_V_per_m2": -26.4, "asymmetry": 0, "Vzz_axis": "along c"}, "Sn2": {"isomer_shift_mm_per_s": 1.98, "quadrupole_splitting_mm_per_s": 2.13, "Vzz_1e21_V_per_m2": -25.7, "asymmetry": 0, "Vzz_axis": "along c"}}, "mean_isomer_shift_mm_per_s": 1.99}, "ground_state": {"method": "r²SCAN", "program": "dft", "energy_above_hull_meV_per_atom": 22, "magnetic_order": "none"}, "notes_on_the_results": {"notes": ["By Löwdin's projections, Sn1's valence shell holds 1.42 s and 2.82 p electrons, of which the p orbital along the axis of Vzz holds 1.17 electrons, and the two across it 0.82 each on average; Sn2's valence shell holds 1.37 s and 2.77 p electrons, of which the p orbital along the axis of Vzz holds 1.15 electrons, and the two across it 0.81 each on average. These counts move charge from anions to cations, so they compare only between sites with like neighbours, and to about 0.03 electron. In our tests such counts followed large changes of a gradient, but not always those of about 10%. In a few test crystals an s electron was worth about +3.6 mm/s of shift, and a p electron −0.4."]}, "run_times": {"this_property": ["r²SCAN single point with electric field gradients, 2 runs (8 atoms): 17 s (1,800 k-points) and 27 s (3,528 k-points) on 16 vCPUs (AMD EPYC).", "r²SCAN single point (8 atoms, 900 k-points): 39 s on 4 vCPUs (AMD EPYC).", "Together these used 14 vCPU-minutes."]}}